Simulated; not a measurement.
{"formula": "Nd2NiO4", "space_group": "Cmce", "property": "dielectric response", "method": {"name": "r²SCAN+U (U = 2.4 eV on Ni) finite displacements for the vibrations and the Born charges, by forces and Berry phases, and HSE06 perturbation theory for the electronic permittivity, at 0 K, in its magnetic order", "program": "our DFT code", "known_error": "In our tests of this method on magnetic insulators in which HSE06 gave a value, most of them with a U, the electronic permittivity was typically 5% from the measured one (12 crystals, whose mean errors reached 10%), and the static one typically 7% (15, many measured at room temperature, whose mean errors reached 21%), but no tested crystal had 4f in the core."}, "notes": ["The indices and the reflectance, at normal incidence, hold well below the gap and above the vibrations, and the polarisability is by Clausius and Mossotti's relation. A single permittivity is a mean over directions, and the single index and the reflectance follow from the mean electronic permittivity. The principal indices are listed lowest first, and the birefringence is their spread.", "Tensors have x along a and y in the plane of a and b, and a Born tensor is that of the atom at its site's listed position, with a row for each direction of the field. An element's sites are numbered in the structure's order.", "The listed frequencies are harmonic, at Γ and transverse, with each degenerate set given once. Stability away from Γ wasn't calculated.", "The remaining notes are on the crystal's structure and ground state.", "Nd is calculated as trivalent, with its 4f electrons held in the core, so their moment and levels are left out. Its PAW file is pslibrary's, regenerated with an added f projector that was set by agreement with VASP.", "In our tests on oxides of divalent Mn or Ni, the gap in r²SCAN with a U was mostly too narrow, by up to 1.8 eV.", "r²SCAN+U can choose the wrong magnetic order, or give one to a crystal that really has none."], "caution": "Some of these results are doubtful; see the notes after them.", "structure": {"cell": {"a": 5.366, "b": 12.156, "c": 5.627}, "sites": [["Nd", "8f", 0, 0.1364, 0.4831], ["Ni", "4a", 0, 0, 0], ["O", "8e", 0.25, 0.4821, 0.25], ["O", "8f", 0, 0.1786, 0.0654]], "relaxed_in": "r²SCAN+U (U = 2.4 eV on Ni)", "starting_structure": "a measured one from the Crystallography Open Database"}, "values": {"static_permittivity": 35.2, "electronic_permittivity": 4.55, "ionic_permittivity": 30.6, "refractive_index": 2.13, "principal_refractive_indices": [2.084, 2.129, 2.185], "birefringence": 0.101, "reflectance_below_the_gap": 0.131, "electronic_polarisability_Å3_per_formula_unit": 11.9, "static_permittivity_tensor": [[69.7, 0, 0], [0, 19.4, 0], [0, 0, 16.4]], "electronic_permittivity_tensor": [[4.34, 0, 0], [0, 4.77, 0], [0, 0, 4.53]], "born_charges_e": [{"site": "Nd", "mean": 4.02, "tensor": [[3.65, 0, 0], [0, 4.46, -0.19], [0, -0.05, 3.97]]}, {"site": "Ni", "mean": 1.79, "tensor": [[1.66, 0, 0], [0, 1.81, 0.13], [0, 0, 1.91]]}, {"site": "O1", "mean": -2.38, "tensor": [[-2.33, 0, -0.03], [0, -2.21, 0], [-0.11, 0, -2.59]]}, {"site": "O2", "mean": -2.54, "tensor": [[-2.15, 0, 0], [0, -3.15, 0.45], [0, 0.33, -2.33]]}], "infrared_active_frequencies_cm-1": [74, 112, 151, 170, 170, 187, 216, 269, 300, 336, 337, 390, 390, 438, 519, 639, 664], "permittivity_that_each_adds": [20.7, 0.12, 0.0, 0.73, 0.24, 1.15, 0.02, 4.09, 1.15, 0.9, 0.31, 0.06, 0.6, 0.11, 0.18, 0.12, 0.1], "other_optical_frequencies_cm-1": [50, 72, 93, 116, 128, 168, 176, 182, 201, 222, 230, 263, 296, 330, 335, 338, 349, 411, 473, 521, 539, 711], "highest_polar_longitudinal_frequency_cm-1": 706}, "ground_state": {"method": "r²SCAN+U", "program": "our DFT code", "energy_above_hull_meV_per_atom": 28, "magnetic_order_without_4f_moments": "antiferromagnetic"}, "notes_on_the_results": {"notes": ["Perturbation theory here doesn't take r²SCAN with spin, so the electronic permittivity is HSE06's, on the same structure. The field's k-mesh was a little too coarse. So HSE06's response is corrected by half of the change that PBEsol+U shows from that mesh to a converged one, since HSE06's electronic permittivity changed by about that share in our tests. Uncorrected, the mean electronic permittivity is 4.53.", "Of the 30.6 that the ions add to the mean permittivity, 20.7 comes from the vibration at 74 cm⁻¹ (kinetic energy 78% O and 17% Nd) and 4.09 from that at 269 cm⁻¹ (71% O, 16% Ni and 12% Nd). The polar vibrations' mean frequency, weighted by what each adds and taken over inverse squares, is 88 cm⁻¹.", "The lowest optical vibration's kinetic energy is 80% Nd and 20% O, and the highest one's 100% O.", "The structure's symmetry forbids piezoelectricity.", "For comparison, the crystal was relaxed again and calculated wholly in PBEsol, with a U of 6.2 eV on Ni. Its volume there is 1.3% smaller. Its gap on the k-mesh is then 2.66 eV. That gives a mean electronic permittivity of 5.23 and no firm static one, with the lowest vibration at 40 cm⁻¹. That relaxation, and any run in PBEsol with phonons or Berry phases, count in this record's times, but not in its values."]}, "run_times": {"this_property": ["Our DFT code, r²SCAN+U finite-difference Γ-point phonons with their ground state (14 atoms, 48 k-points, spin-polarised): 8.7 min on 16 vCPUs (AMD EPYC).", "Our DFT code, r²SCAN+U single point with Berry-phase polarisation, 6 runs (14 atoms, 100 k-points, spin-polarised): 29 to 57 s each on 4 vCPUs (AMD EPYC), summing to 4.7 min.", "Our DFT code, r²SCAN+U single point with Berry-phase polarisation, 8 runs (14 atoms, 100 k-points, spin-polarised): 17 to 23 s each on 16 vCPUs (AMD EPYC), summing to 2.8 min.", "Our DFT code, HSE06 single point (14 atoms, 3×3×3 k-mesh, spin-polarised): 90 s on 16 vCPUs (AMD EPYC).", "Our DFT code, HSE06 DFPT permittivity and Born charges with their ground state (14 atoms, 3×3×3 k-mesh, spin-polarised): 16 min on 16 vCPUs (AMD EPYC).", "Our DFT code, PBEsol+U single point (14 atoms, 48 k-points, spin-polarised): 17 s on 4 vCPUs (AMD EPYC).", "Our DFT code, PBEsol+U single point, 2 runs (14 atoms, spin-polarised): 16 s (216 k-points) and 18 s (200 k-points) on 16 vCPUs (AMD EPYC).", "Our DFT code, PBEsol+U single point with band energies, 4 runs (14 atoms, spin-polarised): from 17 s (200 k-points, bands at 35 k-points) to 24 s (216 k-points, bands at 87 k-points) on 16 vCPUs (AMD EPYC), summing to 79 s.", "Our DFT code, PBEsol+U DFPT permittivity and Born charges with their ground state, 2 runs (14 atoms, spin-polarised): 53 s (3×3×3 k-mesh) and 2.2 min (48 k-points, 192-point k-mesh for the field's response in a reduced basis) on 16 vCPUs (AMD EPYC).", "Our DFT code, PBEsol+U relaxation (14 atoms, 48 k-points, spin-polarised, 6 steps): 29 s on 16 vCPUs (AMD EPYC).", "Our DFT code, PBEsol+U DFPT Γ-point phonons, permittivity and Born charges with their ground state (14 atoms, 48 k-points, 192-point k-mesh for the field's response in a reduced basis, spin-polarised): 5.1 min on 16 vCPUs (AMD EPYC).", "Together these used 11 vCPU-hours."]}}